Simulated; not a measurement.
{"material": "amorphous Mg₀.₆Zr₀.₄O₁.₄ on Ga₂AsP", "family": "amorphous insulators on silicon, germanium and other cubic channels", "design": {"channel": "Ga2AsP", "host": "Mg", "guest": "Zr", "share": 0.4, "nitrogen": 0}, "what": "one periodic stack of amorphous Mg₀.₆Zr₀.₄O₁.₄ and Ga₂AsP(001), with two interfaces", "formula": "Ga48Mg34Zr23As20O92P20", "method": "A stack is periodic, with two abrupt interfaces on Ga₂AsP(001), and has no native oxide, interlayer, hydrogen or fixed charge. Both of the channel's faces end in Ga. The insulator has just enough extra anions to take the electrons of the faces' cut bonds. The channel is an unstrained, ordered cell of eight atoms, and not a random alloy. The insulator was melted and quenched between the faces by the learned potential PET-MAD, with every mass set to 25 u, under restraints that keep the channel whole, its back bonds free of anions, the anions apart and the film unpolarised. Then r²SCAN relaxed it for up to about eight steps at one k-point, with the channel's inner planes held, and lined up the two sides by the potentials at their atoms. The insulator's edges are medians over 6 cells of the glass alone, which PET-MAD quenched and r²SCAN relaxed. They are from PBE0 with 1/ε∞ of exact exchange, in one snapshot of PET-MAD's zero-point and 300 K vibrations. The channel's edges are HSE06's at r²SCAN's lattice, with the valence edge raised as spin–orbit coupling raises r²SCAN's. The code is our DFT code, but for the channel's lattice and spin–orbit shift and the glass's ε∞, which are VASP's.", "check_against_measurements": {"summary": "This method failed its check, against internal photoemission from one group on 12 channels and photoemission from seven groups on silicon. Between channels, a change in the insulator's conduction edge over the channel's valence edge was 0.68 eV off (root mean square), where 0.5 was allowed and predicting no change gives 0.70. A change of insulator was 0.69 eV off for electrons, against 0.64, and 0.87 for holes, against 0.92. Without silica, both were about twice as far off as predicting no change. Against internal photoemission, the conduction edges of insulators other than silica lay 0.5 eV too low on silicon, on average, and 0.5 eV too high on germanium. Barriers for holes were 0.7 eV too high on average, and Al₂O₃'s and HfO₂'s on silicon 0.9 to 2.3 eV too high. Nine of the alloy channels weren't compared, SiGe among them. The channel's gap, which the barrier for electrons subtracts, is unchecked, as are the density, the permittivity and the bonds.", "properties": {}}, "caveats": ["The potential feels no long-range field, and it sets where the ions near the interface end up, and so the interface's dipole. Melting eight pairs again in r²SCAN moved their mean barriers by up to 0.7 eV, and the standard errors leave that out.", "A stack has a gap if r²SCAN gives it over 0.3 eV at its one k-point. The others are averaged in, and the mean is unsound if they are the majority.", "By our own rule, a cell is partly crystallised if its cations' strongest Bragg peak is over half a perfect crystal's. Glassy ones have 0.15 to 0.4 of it, and some lie between.", "The hybrid's gaps of these glasses can miss those of real films by about 2 eV either way. Silica's is 9.9 eV against a measured 8.9 (Afanas'ev and Stesmans, 2000)."], "this_stack": {"electron_barrier_ev": 1.245, "hole_barrier_ev": 2.959, "r2scan_gap_at_one_k_point_ev": 1.831}, "mean_of_all_stacks": {"electron_barrier_ev": 1.433, "hole_barrier_ev": 2.771, "percent_with_a_gap": 100.0}, "partly_crystallised": false, "strongest_bragg_peak_of_the_cations": 0.191, "mean_atom_of_the_channel_faces": {"bonds_to_insulator_anions": 2.062, "bonds_to_insulator_cations": 0.438, "bonds_along_the_face": 0.0, "share_with_under_four_bonds": 0.0}, "largest_force_left_ev_angstrom": 0.093, "quench_ps": 13.8, "structure_from_learned_potential": {"lattice_angstrom": [[11.115, 0.0, 0.0], [0.0, 11.115, 0.0], [0.0, 0.0, 31.538]], "sites_fractional": [["Ga", 0.9828, 0.0247, 0.4616], ["Ga", 0.2684, 0.2628, 0.4408], ["Ga", 0.9932, 0.4744, 0.4433], ["Ga", 0.2619, 0.7884, 0.4343], ["Ga", 0.4818, 0.9805, 0.4502], ["Ga", 0.7667, 0.2878, 0.4433], ["Ga", 0.4857, 0.4782, 0.4398], ["Ga", 0.7799, 0.7837, 0.4448], ["P", 0.1252, 0.369, 0.3979], ["As", 0.3854, 0.1235, 0.3991], ["P", 0.1155, 0.8961, 0.3983], ["As", 0.3782, 0.6305, 0.3975], ["P", 0.625, 0.3766, 0.396], ["As", 0.8789, 0.1346, 0.402], ["P", 0.6233, 0.875, 0.4026], ["As", 0.888, 0.6327, 0.4002], ["Ga", 0.0039, 0.2479, 0.3528], ["Ga", 0.2454, 0.0046, 0.354], ["Ga", 0.0125, 0.7577, 0.3537], ["Ga", 0.2462, 0.5029, 0.3534], ["Ga", 0.5072, 0.2485, 0.3524], ["Ga", 0.7467, 0.0036, 0.3564], ["Ga", 0.5095, 0.752, 0.3534], ["Ga", 0.7503, 0.5088, 0.3543], ["P", 0.125, 0.125, 0.3084], ["As", 0.375, 0.375, 0.3084], ["P", 0.125, 0.625, 0.3084], ["As", 0.375, 0.875, 0.3084], ["P", 0.625, 0.125, 0.3084], ["As", 0.875, 0.375, 0.3084], ["P", 0.625, 0.625, 0.3084], ["As", 0.875, 0.875, 0.3084], ["Ga", 0.0044, 0.0, 0.2643], ["Ga", 0.2456, 0.25, 0.2643], ["Ga", 0.0044, 0.5, 0.2643], ["Ga", 0.2456, 0.75, 0.2643], ["Ga", 0.5044, 0.0, 0.2643], ["Ga", 0.7456, 0.25, 0.2643], ["Ga", 0.5044, 0.5, 0.2643], ["Ga", 0.7456, 0.75, 0.2643], ["P", 0.125, 0.375, 0.2203], ["As", 0.375, 0.125, 0.2203], ["P", 0.125, 0.875, 0.2203], ["As", 0.375, 0.625, 0.2203], ["P", 0.625, 0.375, 0.2203], ["As", 0.875, 0.125, 0.2203], ["P", 0.625, 0.875, 0.2203], ["As", 0.875, 0.625, 0.2203], ["Ga", 0.0044, 0.25, 0.1762], ["Ga", 0.2456, 0.0, 0.1762], ["Ga", 0.0044, 0.75, 0.1762], ["Ga", 0.2456, 0.5, 0.1762], ["Ga", 0.5044, 0.25, 0.1762], ["Ga", 0.7456, 0.0, 0.1762], ["Ga", 0.5044, 0.75, 0.1762], ["Ga", 0.7456, 0.5, 0.1762], ["P", 0.125, 0.125, 0.1322], ["As", 0.375, 0.375, 0.1322], ["P", 0.125, 0.625, 0.1322], ["As", 0.375, 0.875, 0.1322], ["P", 0.625, 0.125, 0.1322], ["As", 0.875, 0.375, 0.1322], ["P", 0.625, 0.625, 0.1322], ["As", 0.875, 0.875, 0.1322], ["Ga", 0.0068, 0.9981, 0.0897], ["Ga", 0.2571, 0.2411, 0.0876], ["Ga", 0.0088, 0.5033, 0.0874], ["Ga", 0.2486, 0.7499, 0.0851], ["Ga", 0.5056, 0.9962, 0.0858], ["Ga", 0.7469, 0.2451, 0.0909], ["Ga", 0.5021, 0.5019, 0.0869], ["Ga", 0.7547, 0.7434, 0.0885], ["P", 0.1364, 0.3737, 0.0482], ["As", 0.3846, 0.1227, 0.0363], ["P", 0.12, 0.8825, 0.0415], ["As", 0.375, 0.6226, 0.0378], ["P", 0.6338, 0.3688, 0.0478], ["As", 0.879, 0.1255, 0.0477], ["P", 0.6328, 0.8627, 0.0456], ["As", 0.8883, 0.6295, 0.0392], ["Ga", 0.0053, 0.2595, 0.0079], ["Ga", 0.2111, 0.0306, 0.9978], ["Ga", 0.9871, 0.7841, 0.9921], ["Ga", 0.2656, 0.4572, 0.9973], ["Ga", 0.5095, 0.2757, 0.9968], ["Ga", 0.765, 0.9879, 0.0067], ["Ga", 0.5561, 0.6993, 0.9999], ["Ga", 0.7714, 0.4729, 0.0049], ["O", 0.4853, 0.8126, 0.7453], ["O", 0.7379, 0.2907, 0.7279], ["O", 0.8492, 0.23, 0.5878], ["O", 0.275, 0.8066, 0.8759], ["O", 0.0691, 0.9535, 0.5089], ["O", 0.7549, 0.7718, 0.8812], ["O", 0.2083, 0.36, 0.8147], ["O", 0.4052, 0.6327, 0.9329], ["O", 0.239, 0.9825, 0.9421], ["O", 0.41, 0.4978, 0.6233], ["O", 0.3208, 0.1877, 0.8629], ["Mg", 0.126, 0.7811, 0.7091], ["Zr", 0.889, 0.6798, 0.7696], ["O", 0.311, 0.6148, 0.7884], ["O", 0.1656, 0.8413, 0.6509], ["Zr", 0.3105, 0.9162, 0.6144], ["O", 0.9588, 0.4414, 0.5746], ["Mg", 0.4201, 0.574, 0.8355], ["Zr", 0.6382, 0.1652, 0.7805], ["Zr", 0.1318, 0.1251, 0.5373], ["O", 0.1931, 0.5814, 0.8695], ["O", 0.543, 0.9546, 0.8946], ["O", 0.0629, 0.5119, 0.4956], ["Zr", 0.5287, 0.4804, 0.9264], ["Zr", 0.0184, 0.2944, 0.6126], ["Mg", 0.9545, 0.1581, 0.8685], ["O", 0.7965, 0.5566, 0.8079], ["Mg", 0.3372, 0.3454, 0.5245], ["Zr", 0.855, 0.05, 0.6057], ["Zr", 0.5314, 0.0859, 0.6613], ["O", 0.15, 0.2987, 0.5661], ["O", 0.3426, 0.4053, 0.4627], ["Mg", 0.4621, 0.6212, 0.749], ["Mg", 0.4963, 0.346, 0.6098], ["O", 0.8954, 0.371, 0.9813], ["O", 0.9563, 0.4907, 0.8793], ["O", 0.5483, 0.0345, 0.4996], ["Zr", 0.3847, 0.9899, 0.7508], ["O", 0.9547, 0.8065, 0.7238], ["O", 0.971, 0.7115, 0.5572], ["Zr", 0.8164, 0.7575, 0.6713], ["Mg", 0.1898, 0.1434, 0.9175], ["O", 0.3868, 0.9722, 0.6815], ["O", 0.0908, 0.2782, 0.8979], ["O", 0.5047, 0.6808, 0.5503], ["O", 0.8524, 0.8743, 0.9717], ["O", 0.2321, 0.7837, 0.5727], ["Zr", 0.2602, 0.5022, 0.6678], ["O", 0.5828, 0.181, 0.8522], ["Zr", 0.0663, 0.729, 0.6094], ["O", 0.4742, 0.2524, 0.6612], ["Mg", 0.1236, 0.4785, 0.5558], ["O", 0.822, 0.5823, 0.7227], ["O", 0.7164, 0.1057, 0.6493], ["Zr", 0.1768, 0.4956, 0.7679], ["Mg", 0.671, 0.6522, 0.842], ["Mg", 0.6438, 0.8772, 0.7612], ["Zr", 0.6887, 0.1729, 0.9054], ["O", 0.378, 0.62, 0.694], ["Zr", 0.3642, 0.6415, 0.5789], ["Mg", 0.849, 0.8812, 0.8438], ["O", 0.5633, 0.5633, 0.7972], ["O", 0.5771, 0.7945, 0.9523], ["Mg", 0.7431, 0.2829, 0.6644], ["O", 0.1126, 0.1592, 0.9778], ["Mg", 0.2349, 0.5523, 0.4817], ["Mg", 0.2204, 0.6368, 0.9281], ["O", 0.9847, 0.136, 0.7151], ["O", 0.9427, 0.6275, 0.6454], ["Zr", 0.9075, 0.2376, 0.7597], ["Mg", 0.4589, 0.3202, 0.7218], ["Mg", 0.8992, 0.5725, 0.5207], ["O", 0.1368, 0.3463, 0.6599], ["O", 0.2559, 0.2025, 0.4965], ["O", 0.528, 0.3192, 0.782], ["O", 0.5047, 0.7187, 0.8554], ["O", 0.741, 0.4985, 0.5506], ["Mg", 0.4539, 0.3005, 0.8394], ["Mg", 0.8799, 0.294, 0.5254], ["Zr", 0.1972, 0.1466, 0.8156], ["Mg", 0.0267, 0.6283, 0.8548], ["O", 0.725, 0.2319, 0.4985], ["O", 0.0385, 0.1054, 0.5997], ["Mg", 0.8998, 0.8467, 0.5244], ["Zr", 0.8002, 0.5046, 0.6116], ["O", 0.6545, 0.408, 0.6308], ["Mg", 0.6221, 0.3603, 0.5234], ["Mg", 0.8072, 0.427, 0.8543], ["O", 0.7689, 0.3132, 0.8048], ["Mg", 0.4593, 0.041, 0.8485], ["O", 0.889, 0.3832, 0.6541], ["O", 0.3509, 0.8962, 0.4681], ["O", 0.4645, 0.0339, 0.6055], ["O", 0.5893, 0.2945, 0.9425], ["O", 0.84, 0.9311, 0.4711], ["Mg", 0.149, 0.2509, 0.7142], ["Zr", 0.6806, 0.453, 0.7653], ["Mg", 0.5543, 0.5504, 0.6598], ["O", 0.7941, 0.0756, 0.7686], ["Zr", 0.7123, 0.8915, 0.9219], ["O", 0.1848, 0.4742, 0.9466], ["Mg", 0.4449, 0.0958, 0.5455], ["O", 0.0907, 0.7589, 0.9457], ["Zr", 0.1267, 0.8828, 0.8967], ["O", 0.0286, 0.3774, 0.7442], ["O", 0.3091, 0.9819, 0.8136], ["Mg", 0.9748, 0.4941, 0.6931], ["O", 0.8652, 0.4022, 0.4717], ["O", 0.5199, 0.1243, 0.7284], ["O", 0.4015, 0.4335, 0.8757], ["O", 0.7004, 0.6457, 0.6409], ["O", 0.5447, 0.0056, 0.7943], ["O", 0.5684, 0.4919, 0.4883], ["O", 0.7843, 0.7086, 0.498], ["O", 0.6957, 0.0614, 0.9587], ["O", 0.4812, 0.2805, 0.5529], ["Zr", 0.2073, 0.4085, 0.8786], ["Mg", 0.639, 0.6231, 0.5193], ["Zr", 0.445, 0.7978, 0.904], ["O", 0.4086, 0.7757, 0.6277], ["O", 0.1728, 0.5786, 0.6144], ["O", 0.9006, 0.8781, 0.6338], ["O", 0.6525, 0.4985, 0.8836], ["O", 0.2562, 0.1435, 0.7548], ["O", 0.9854, 0.1655, 0.5014], ["Mg", 0.7212, 0.0504, 0.5035], ["O", 0.2533, 0.8515, 0.7433], ["O", 0.8065, 0.0243, 0.8814], ["O", 0.832, 0.2715, 0.8948], ["O", 0.132, 0.5872, 0.7084], ["Mg", 0.3901, 0.7928, 0.6913], ["O", 0.0085, 0.8082, 0.856], ["O", 0.7304, 0.8791, 0.7063], ["Mg", 0.2276, 0.8649, 0.5153], ["O", 0.5605, 0.4812, 0.7173], ["O", 0.7753, 0.8028, 0.795], ["Mg", 0.9602, 0.3787, 0.9237], ["O", 0.1015, 0.0493, 0.8725], ["O", 0.802, 0.9779, 0.5542], ["O", 0.0154, 0.181, 0.8097], ["O", 0.2046, 0.7179, 0.4821], ["Mg", 0.275, 0.7933, 0.8028], ["O", 0.2895, 0.5107, 0.5396], ["O", 0.0494, 0.6183, 0.792], ["O", 0.2863, 0.3951, 0.7243], ["O", 0.4049, 0.3906, 0.9757], ["O", 0.2765, 0.0141, 0.5566], ["Mg", 0.8792, 0.9828, 0.722], ["O", 0.6354, 0.5573, 0.9776]]}, "structure_after_r2scan": {"lattice_angstrom": [[11.115, 0.0, 0.0], [0.0, 11.115, 0.0], [0.0, 0.0, 31.538]], "sites_fractional": [["Ga", 0.9704, 0.0225, 0.4605], ["Ga", 0.2569, 0.2636, 0.44], ["Ga", 0.9826, 0.4743, 0.4426], ["Ga", 0.2547, 0.7871, 0.4327], ["Ga", 0.4708, 0.9822, 0.4493], ["Ga", 0.7546, 0.2874, 0.4421], ["Ga", 0.4743, 0.4772, 0.4392], ["Ga", 0.7682, 0.7831, 0.444], ["P", 0.1173, 0.3705, 0.3969], ["As", 0.3787, 0.1264, 0.3987], ["P", 0.1092, 0.8959, 0.397], ["As", 0.374, 0.6317, 0.3967], ["P", 0.6166, 0.3779, 0.3951], ["As", 0.8708, 0.1348, 0.4015], ["P", 0.6159, 0.8764, 0.4018], ["As", 0.881, 0.634, 0.4], ["Ga", 0.0001, 0.2453, 0.3526], ["Ga", 0.2429, 0.0032, 0.3538], ["Ga", 0.0094, 0.7552, 0.3535], ["Ga", 0.2436, 0.5015, 0.3535], ["Ga", 0.5046, 0.2468, 0.352], ["Ga", 0.7436, 0.0021, 0.3562], ["Ga", 0.508, 0.7514, 0.353], ["Ga", 0.7473, 0.5073, 0.3544], ["P", 0.125, 0.125, 0.3084], ["As", 0.375, 0.375, 0.3084], ["P", 0.125, 0.625, 0.3084], ["As", 0.375, 0.875, 0.3084], ["P", 0.625, 0.125, 0.3084], ["As", 0.875, 0.375, 0.3084], ["P", 0.625, 0.625, 0.3084], ["As", 0.875, 0.875, 0.3084], ["Ga", 0.0044, 0.0, 0.2643], ["Ga", 0.2456, 0.25, 0.2643], ["Ga", 0.0044, 0.5, 0.2643], ["Ga", 0.2456, 0.75, 0.2643], ["Ga", 0.5044, 0.0, 0.2643], ["Ga", 0.7456, 0.25, 0.2643], ["Ga", 0.5044, 0.5, 0.2643], ["Ga", 0.7456, 0.75, 0.2643], ["P", 0.125, 0.375, 0.2203], ["As", 0.375, 0.125, 0.2203], ["P", 0.125, 0.875, 0.2203], ["As", 0.375, 0.625, 0.2203], ["P", 0.625, 0.375, 0.2203], ["As", 0.875, 0.125, 0.2203], ["P", 0.625, 0.875, 0.2203], ["As", 0.875, 0.625, 0.2203], ["Ga", 0.0044, 0.25, 0.1762], ["Ga", 0.2456, 0.0, 0.1762], ["Ga", 0.0044, 0.75, 0.1762], ["Ga", 0.2456, 0.5, 0.1762], ["Ga", 0.5044, 0.25, 0.1762], ["Ga", 0.7456, 0.0, 0.1762], ["Ga", 0.5044, 0.75, 0.1762], ["Ga", 0.7456, 0.5, 0.1762], ["P", 0.125, 0.125, 0.1322], ["As", 0.375, 0.375, 0.1322], ["P", 0.125, 0.625, 0.1322], ["As", 0.375, 0.875, 0.1322], ["P", 0.625, 0.125, 0.1322], ["As", 0.875, 0.375, 0.1322], ["P", 0.625, 0.625, 0.1322], ["As", 0.875, 0.875, 0.1322], ["Ga", 0.0063, 0.9981, 0.0889], ["Ga", 0.2553, 0.2407, 0.0871], ["Ga", 0.0076, 0.5031, 0.0873], ["Ga", 0.2471, 0.7493, 0.0848], ["Ga", 0.5046, 0.9958, 0.0855], ["Ga", 0.746, 0.245, 0.0901], ["Ga", 0.5016, 0.5013, 0.0868], ["Ga", 0.7537, 0.7431, 0.0882], ["P", 0.1309, 0.3706, 0.0472], ["As", 0.3796, 0.1193, 0.0349], ["P", 0.1159, 0.8785, 0.04], ["As", 0.3711, 0.6187, 0.0372], ["P", 0.6285, 0.3661, 0.0466], ["As", 0.8751, 0.1223, 0.046], ["P", 0.6296, 0.86, 0.0447], ["As", 0.8835, 0.6254, 0.0382], ["Ga", 0.0008, 0.2562, 0.0059], ["Ga", 0.2067, 0.0248, 0.9954], ["Ga", 0.9793, 0.7788, 0.9908], ["Ga", 0.2591, 0.454, 0.9961], ["Ga", 0.5033, 0.2719, 0.9955], ["Ga", 0.761, 0.9836, 0.0049], ["Ga", 0.5505, 0.6975, 0.9996], ["Ga", 0.7645, 0.4694, 0.0032], ["O", 0.4651, 0.8112, 0.7431], ["O", 0.7164, 0.2862, 0.727], ["O", 0.8337, 0.2254, 0.5848], ["O", 0.2578, 0.8016, 0.8716], ["O", 0.0566, 0.9512, 0.5071], ["O", 0.7402, 0.7666, 0.8793], ["O", 0.1867, 0.3555, 0.8132], ["O", 0.389, 0.6303, 0.9311], ["O", 0.2316, 0.974, 0.9391], ["O", 0.3906, 0.4965, 0.6229], ["O", 0.3012, 0.1946, 0.8631], ["Mg", 0.1057, 0.7764, 0.7099], ["Zr", 0.8675, 0.673, 0.7693], ["O", 0.2904, 0.613, 0.7875], ["O", 0.1485, 0.8363, 0.6512], ["Zr", 0.2927, 0.9153, 0.6142], ["O", 0.9407, 0.4392, 0.5733], ["Mg", 0.3989, 0.5744, 0.8356], ["Zr", 0.6195, 0.1623, 0.7798], ["Zr", 0.1166, 0.1224, 0.5365], ["O", 0.1759, 0.5704, 0.8677], ["O", 0.5298, 0.9503, 0.8937], ["O", 0.0488, 0.5122, 0.495], ["Zr", 0.5136, 0.4792, 0.9269], ["Zr", 0.0001, 0.2915, 0.6112], ["Mg", 0.9371, 0.1488, 0.8669], ["O", 0.7736, 0.5532, 0.8069], ["Mg", 0.3195, 0.3436, 0.5241], ["Zr", 0.8366, 0.0485, 0.6054], ["Zr", 0.5112, 0.0843, 0.6611], ["O", 0.1316, 0.2972, 0.5645], ["O", 0.3304, 0.4059, 0.4617], ["Mg", 0.4396, 0.62, 0.7483], ["Mg", 0.4763, 0.3448, 0.6094], ["O", 0.8875, 0.3662, 0.9795], ["O", 0.93, 0.4892, 0.8788], ["O", 0.5353, 0.0346, 0.4991], ["Zr", 0.3641, 0.9888, 0.7504], ["O", 0.9332, 0.8007, 0.7224], ["O", 0.9565, 0.7105, 0.5562], ["Zr", 0.798, 0.7554, 0.6707], ["Mg", 0.1754, 0.1373, 0.9159], ["O", 0.3635, 0.9722, 0.6805], ["O", 0.0736, 0.272, 0.8955], ["O", 0.4824, 0.6777, 0.5481], ["O", 0.8452, 0.869, 0.9692], ["O", 0.2141, 0.7831, 0.572], ["Zr", 0.2394, 0.4998, 0.6676], ["O", 0.5681, 0.1741, 0.8504], ["Zr", 0.0473, 0.7282, 0.6097], ["O", 0.4532, 0.2503, 0.6602], ["Mg", 0.1065, 0.4784, 0.556], ["O", 0.802, 0.5775, 0.7217], ["O", 0.6947, 0.1066, 0.6465], ["Zr", 0.1572, 0.4914, 0.7683], ["Mg", 0.65, 0.647, 0.8422], ["Mg", 0.6235, 0.8737, 0.7598], ["Zr", 0.6743, 0.1639, 0.9044], ["O", 0.3574, 0.6187, 0.693], ["Zr", 0.3453, 0.6402, 0.5793], ["Mg", 0.8333, 0.8756, 0.842], ["O", 0.5411, 0.5623, 0.7961], ["O", 0.5627, 0.7902, 0.951], ["Mg", 0.7208, 0.282, 0.6643], ["O", 0.1073, 0.1537, 0.9756], ["Mg", 0.2212, 0.5516, 0.4819], ["Mg", 0.2055, 0.6276, 0.9264], ["O", 0.9578, 0.1335, 0.7126], ["O", 0.9226, 0.6238, 0.6442], ["Zr", 0.8868, 0.2348, 0.7588], ["Mg", 0.4371, 0.3168, 0.7217], ["Mg", 0.8834, 0.5711, 0.5207], ["O", 0.1182, 0.3439, 0.6583], ["O", 0.2396, 0.2011, 0.4948], ["O", 0.5085, 0.3159, 0.7817], ["O", 0.4864, 0.7187, 0.8554], ["O", 0.7252, 0.5004, 0.5502], ["Mg", 0.4451, 0.2988, 0.8409], ["Mg", 0.8676, 0.2904, 0.5238], ["Zr", 0.1789, 0.148, 0.8151], ["Mg", 0.009, 0.6211, 0.8546], ["O", 0.7112, 0.2312, 0.4968], ["O", 0.0219, 0.1032, 0.5986], ["Mg", 0.8841, 0.8454, 0.5241], ["Zr", 0.7822, 0.5029, 0.6113], ["O", 0.6351, 0.4061, 0.629], ["Mg", 0.6079, 0.3577, 0.5235], ["Mg", 0.7856, 0.4226, 0.8538], ["O", 0.7501, 0.3108, 0.8033], ["Mg", 0.4467, 0.0353, 0.8473], ["O", 0.8692, 0.3786, 0.6525], ["O", 0.3393, 0.8975, 0.4658], ["O", 0.4459, 0.0316, 0.6049], ["O", 0.5776, 0.2883, 0.9406], ["O", 0.8273, 0.9297, 0.4698], ["Mg", 0.1284, 0.2492, 0.7133], ["Zr", 0.658, 0.4493, 0.7652], ["Mg", 0.5351, 0.5483, 0.6596], ["O", 0.7751, 0.0725, 0.7687], ["Zr", 0.7003, 0.8832, 0.9215], ["O", 0.179, 0.4633, 0.9447], ["Mg", 0.4305, 0.0934, 0.5453], ["O", 0.078, 0.7512, 0.9431], ["Zr", 0.1118, 0.8765, 0.8947], ["O", 0.0089, 0.3724, 0.7427], ["O", 0.2936, 0.9857, 0.8131], ["Mg", 0.9542, 0.4896, 0.6926], ["O", 0.8551, 0.3988, 0.4696], ["O", 0.4993, 0.1226, 0.7275], ["O", 0.3877, 0.4318, 0.8751], ["O", 0.6813, 0.6442, 0.6402], ["O", 0.5265, 0.0016, 0.7922], ["O", 0.5592, 0.4885, 0.4871], ["O", 0.769, 0.7066, 0.4967], ["O", 0.6875, 0.0544, 0.9572], ["O", 0.4644, 0.2787, 0.552], ["Zr", 0.1976, 0.398, 0.8787], ["Mg", 0.6224, 0.6227, 0.5192], ["Zr", 0.4263, 0.7981, 0.9041], ["O", 0.3914, 0.7754, 0.6269], ["O", 0.1537, 0.5768, 0.6135], ["O", 0.8836, 0.8717, 0.6316], ["O", 0.6321, 0.4919, 0.8816], ["O", 0.2337, 0.1418, 0.7537], ["O", 0.9719, 0.1622, 0.4996], ["Mg", 0.7081, 0.05, 0.5031], ["O", 0.2319, 0.85, 0.7438], ["O", 0.7926, 0.017, 0.8796], ["O", 0.815, 0.2638, 0.8922], ["O", 0.1115, 0.5834, 0.7075], ["Mg", 0.3655, 0.7915, 0.6908], ["O", 0.9949, 0.8029, 0.8531], ["O", 0.7098, 0.8807, 0.7039], ["Mg", 0.2144, 0.8628, 0.5141], ["O", 0.5402, 0.4767, 0.7164], ["O", 0.7581, 0.802, 0.7923], ["Mg", 0.9413, 0.3714, 0.9208], ["O", 0.0861, 0.0434, 0.8711], ["O", 0.7871, 0.977, 0.5533], ["O", 0.9971, 0.1739, 0.8076], ["O", 0.1943, 0.717, 0.4798], ["Mg", 0.2536, 0.7908, 0.8034], ["O", 0.2728, 0.5089, 0.5393], ["O", 0.0275, 0.6101, 0.7911], ["O", 0.2661, 0.3927, 0.7233], ["O", 0.3978, 0.3865, 0.9744], ["O", 0.2605, 0.0127, 0.5552], ["Mg", 0.8587, 0.9782, 0.7229], ["O", 0.6274, 0.5556, 0.9754]]}, "definitions": "The barrier for holes is the channel's valence edge less the insulator's, and that for electrons is the insulator's conduction edge less the channel's. By our own rule, the glass's valence edge passes over one filled level for every 20 anions, which in oxides usually puts it 0.2 to 0.7 eV under the highest, and with nitrogen can put it further. Its conduction edge passes over up to as many empty levels that are spread over fewer than ten atoms.", "run_times": ["r²SCAN and HSE06 on the channel's crystal in our DFT code (8 atoms): 49 s on 16 vCPUs (AMD EPYC).", "melt, quench and vibrations of the glass with PET-MAD, 6 runs (113 atoms): 1,947 to 2,046 s each on 4 vCPUs (AMD EPYC).", "r²SCAN relaxation of the glass in our DFT code, 6 runs (113 atoms): 136 to 338 s each on 16 vCPUs (AMD EPYC, Intel Xeon).", "levels of the glass in our DFT code, once with HSE06 and twice with dielectric-dependent PBE0, 6 runs (113 atoms): 216 to 600 s each on 16 vCPUs (AMD EPYC, Intel Xeon).", "melt and quench of the insulator on the channel with PET-MAD, 10 runs (237 atoms): 766 to 2,568 s each on 16 vCPUs (AMD EPYC, Intel Xeon).", "r²SCAN relaxation of the stack in our DFT code, 10 runs (237 atoms): 173 to 738 s each on 16 vCPUs (AMD EPYC, Intel Xeon)."]}